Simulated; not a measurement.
{"formula": "CsTlO2", "space_group": "R-3m", "property": "orbital make-up of the electronic states", "method": {"name": "r²SCAN, with Löwdin's projections of the states", "program": "our DFT code", "known_error": "In our tests on 61 crystals, our DFT code and VASP agreed within 0.05 eV on a centre and 1 point on a share nine times in ten, but another choice of orbitals often changes a share by 10 to 60% of itself, and typically moves a centre by 0.1 eV, or by 0.3 for an early metal's d and 0.7 for a metal's p."}, "notes": ["Our DFT code projects the states on free atoms' orbitals, made orthogonal by Löwdin's method, and our own script averages over energy, so counts and shares are approximate.", "A shell's centre is the mean energy of the middle 80% of its filled states, over all its element's atoms, and its marks are the means around their 10% and 90% points. Its count includes its share of the bonds, so a formally empty shell has one too.", "What a shell has below the lowest energy that is counted, as in the 2s bands of N, O and F, is left out, so its count can be short.", "Energies are from the valence-band top, and states are counted down to −12 eV, or −17 for Cs 5p and Tl 6s. A shell may have gaps between its marks, so its centre is a mean and needn't be a level. Weight in a distant band can pull a mark far out, and the centre too.", "The shares of the highest filled and the lowest empty state are means over any states that are degenerate with them. Those within 0.3 eV can differ, since a flatter band nearby can outweigh that state.", "The rest of the states lies in shells that aren't named, such as most elements' outer s, or in no orbital, as between the atoms. At the lowest empty state it is so large that the named shells are a poor description. Most metals' empty p shells aren't projected on, so their neighbours' counts and shares take in part of that weight.", "The empty d shell of Cs isn't projected on, so the other atoms' shares take in part of that weight.", "These states are calculated without spin–orbit coupling, which would split Cs 5p and Tl 6p.", "The remaining notes are on the crystal's structure and ground state.", "The gap in r²SCAN is typically 20 to 30% too narrow, by our tests."], "structure": {"cell": {"a": 3.551, "c": 20.112}, "sites": [["Cs", "3a", 0, 0, 0], ["Tl", "3b", 0, 0, 0.5], ["O", "6c", 0, 0, 0.2237]], "relaxed_in": "r²SCAN", "starting_structure": "a calculated one from the Materials Cloud three-dimensional crystals database, as copied in the data set Massive Atomic Diversity"}, "values": {"filled_shells": {"Cs 5p": {"electrons_per_atom": 5.9, "centre_eV": -7.72, "lower_mark_eV": -9.2, "upper_mark_eV": -6.6}, "Tl 6s": {"electrons_per_atom": 0.9, "centre_eV": -4.6, "lower_mark_eV": -5.0, "upper_mark_eV": -4.0}, "Tl 6p": {"electrons_per_atom": 0.8, "centre_eV": -2.14, "lower_mark_eV": -5.7, "upper_mark_eV": -1.0}, "O 2p": {"electrons_per_atom": 5.0, "centre_eV": -1.32, "lower_mark_eV": -4.4, "upper_mark_eV": -0.1}}, "shares_within_0.3_eV_of_the_valence_band_top_percent": {"O 2p": 92, "Tl 6p": 1, "the rest": 7}, "shares_within_0.3_eV_of_the_conduction_band_bottom_percent": {"O 2p": 40, "Tl 6s": 22, "the rest": 38}, "shares_of_the_highest_filled_state_percent": {"O 2p": 93, "the rest": 7}, "shares_of_the_lowest_empty_state_percent": {"O 2p": 37, "Tl 6s": 21, "the rest": 43}}, "ground_state": {"method": "r²SCAN", "program": "our DFT code", "energy_above_hull_meV_per_atom": 26, "magnetic_order": "none"}, "notes_on_the_results": {"notes": ["The highest energy at which Cs 5p holds most of the states is −6.37 eV, and the next band begins 1.40 eV above that.", "The remaining notes are on the crystal's structure and ground state.", "The crystal lies 26 meV per atom above another structure of this formula, one from OQMD in space group C2/c."]}, "run_times": {"this_property": ["Our DFT code, r²SCAN single point with density of states (4 atoms, 8×8×8 k-mesh, 18×18×18 k-mesh for the density of states): 24 s on 4 vCPUs (AMD EPYC)."]}}